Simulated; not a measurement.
{"formula": "RhGa12Al6", "space_group": "P-1", "property": "plasma frequency and Fermi velocity", "method": {"name": "r²SCAN", "program": "The DFT code and BoltzTraP2 26.3.1", "known_error": "In our tests on 28 metals, its plasma frequencies missed the measured ones by 13% in the median and were mostly too high, most of all in the magnets Fe and FeSn, at 1.7 and 2.6 times the measured."}, "notes": ["BoltzTraP2 interpolated the bands from 16370 irreducible k-points. The sums over the Fermi surface are at 300 K, without spin–orbit coupling. The plasma frequency is Drude's, unscreened. All electrons are taken to have one mean free path λ, which isn't calculated. Correlations that make electrons heavier are left out."], "values": {"plasma_frequency_eV": 5.13, "rms_fermi_velocity_1e5_m_per_s": 7.46, "resistivity_times_mean_free_path_1e-16_ohm_m2": 15.1, "lowest_plasma_frequency_eV": 4.2, "highest_plasma_frequency_eV": 6.23, "resistivity_times_mean_free_path_along_best_axis_1e-16_ohm_m2": 11.0, "resistivity_times_mean_free_path_along_worst_axis_1e-16_ohm_m2": 21.2}, "structure": {"cell": {"a": 5.439, "b": 8.12, "c": 8.126, "alpha": 100.23, "beta": 99.82, "gamma": 102.44}, "sites": [["Rh", "1a", 0, 0, 0], ["Ga", "2i", 0.1169, 0.2054, 0.5263], ["Ga", "2i", 0.2163, 0.5056, 0.4133], ["Ga", "2i", 0.2534, 0.5202, 0.765], ["Ga", "2i", 0.2678, 0.533, 0.0949], ["Ga", "2i", 0.323, 0.8813, 0.1776], ["Ga", "2i", 0.3953, 0.84, 0.4977], ["Al", "2i", 0.2054, 0.85, 0.7847], ["Al", "2i", 0.2458, 0.2166, 0.8608], ["Al", "2i", 0.3231, 0.2328, 0.226]], "relaxed_in": "r²SCAN", "starting_structure": "a calculated one from the Alexandria database"}, "ground_state": {"method": "r²SCAN", "program": "dft", "energy_above_hull_meV_per_atom": 106, "magnetic_order": "none"}, "notes_on_the_results": {"notes": ["The plasma frequency is 6.23 eV at 12° from a, 4.74 at 16° from b and 4.20 at 19° from the normal to the ab plane, with a root mean square of 5.13. On their own k-mesh, these sums have 0.32 states per eV and atom at the Fermi level.", "The resistivity times λ is 11.0 × 10⁻¹⁶ Ω m² at 12° from a, 16.5 at 12° from b and 21.2 at 15° from the normal to the ab plane, with a harmonic mean of 15.1."]}, "run_times": {"this_property": ["r²SCAN single point with band energies, 28 runs (19 atoms, 140 k-points): from 43 s (bands at 121 k-points) to 3.0 min (bands at 1,327 k-points) on 16 vCPUs, summing to 46 min.", "BoltzTraP2, band interpolation and Boltzmann transport, 4 runs (19 atoms, 10 bands): from 5 s (121 irreducible k-points) to 60 s (2,653 irreducible k-points) on 4 vCPUs (AMD EPYC), summing to 85 s.", "BoltzTraP2, band interpolation and Boltzmann transport, 2 runs (19 atoms, 10 bands): 2.3 min (7,754 irreducible k-points) and 11 min (16,370 irreducible k-points) on 32 vCPUs (AMD EPYC).", "Together these used 20 vCPU-hours."]}}